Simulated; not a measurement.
{"formula": "Cr4OF11", "space_group": "P1", "property": "band gap", "method": {"name": "HSE06, without phonons or spin–orbit coupling", "program": "dft", "known_error": "In our tests on 44 magnetic insulators of 3d metals, HSE06 missed the measured gap, mostly an edge of absorption, by 0.7 eV on average, and was usually too wide."}, "notes": ["Whether the gap is direct is left open, since the calculated cell is nearly 2 copies of a smaller one, whose bands it folds together.", "Excitations within a partly filled d shell can absorb light far below this gap.", "The remaining notes are on the crystal's structure and ground state.", "r²SCAN+U can choose the wrong magnetic order, or give one to a crystal that really has none."], "caution": "The crystal's structure or ground state is in some doubt; see the notes after the results.", "structure": {"cell": {"a": 4.885, "b": 5.218, "c": 8.517, "alpha": 73.73, "beta": 89.5, "gamma": 62.49}, "sites": [["Cr", "1a", 0, 0, 0], ["Cr", "1a", 0.2333, 0.4691, 0.7656], ["Cr", "1a", 0.487, 0.9806, 0.5075], ["Cr", "1a", 0.7405, 0.4873, 0.2545], ["O", "1a", 0.1828, 0.2342, 0.9477], ["F", "1a", 0.1807, 0.233, 0.3164], ["F", "1a", 0.2448, 0.7353, 0.8795], ["F", "1a", 0.2282, 0.2319, 0.633], ["F", "1a", 0.297, 0.7278, 0.5702], ["F", "1a", 0.2993, 0.7362, 0.1935], ["F", "1a", 0.6782, 0.2349, 0.4465], ["F", "1a", 0.6791, 0.2365, 0.8133], ["F", "1a", 0.7454, 0.7346, 0.3816], ["F", "1a", 0.7362, 0.2358, 0.1288], ["F", "1a", 0.7976, 0.7318, 0.6991], ["F", "1a", 0.8038, 0.7405, 0.0645]], "relaxed_in": "r²SCAN+U (U = 1 eV on Cr)", "starting_structure": "a calculated one from the Alexandria database"}, "values": {"band_gap_eV": 2.7, "gap_type": null, "least_direct_gap_eV": null, "sizes_of_the_largest_moments_within_atomic_spheres_μB": {"Cr": 2.44, "O": 0.48}}, "ground_state": {"method": "r²SCAN+U", "program": "dft", "energy_above_hull_meV_per_atom": 28, "band_gap_eV": 1.07, "magnetic_order": "ferromagnetic", "kind_of_order_is_decided_in_this_method": false}, "notes_on_the_results": {"notes": ["The remaining notes are on the crystal's structure and ground state.", "The magnetic order is undecided, since the lowest states are too close to rank with confidence."]}, "run_times": {"this_property": ["HSE06 single point with band energies (16 atoms, 48 k-points, bands at 8 k-points, spin-polarised): 79 s on 16 vCPUs (AMD EPYC)."]}}